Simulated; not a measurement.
{"formula": "BaZrS3", "space_group": "Pnma", "property": "the electronic and static permittivities, Born charges and optical vibrations at Γ", "method": {"name": "the dielectric response, starting from the crystal as relaxed in r²SCAN+rVV10", "program": "our DFT code", "run_in": "r²SCAN+rVV10", "as_run": ["Our DFT code calculated the response to a field by perturbation theory in r²SCAN, and the vibrations at Γ from displacements in r²SCAN+rVV10, for the relaxed crystal."], "by_quantity": ["birefringence: r²SCAN, of the electrons alone, at long wavelengths; in size", "electronic permittivity: r²SCAN", "refractive index: r²SCAN, of the electrons alone, at long wavelengths"], "in_general": "Perturbation theory gives the electronic permittivity and, except in most magnets, the Born charges. Where it can't take the ground state's functional, another stands in. Harmonic vibrations give the ions' part. Against measurements, r²SCAN's electronic permittivity was typically 5% off (HSE06's 2%), at worst 31% high or 66% low, and the top frequency 3%. Across 120 crystals, r²SCAN's static permittivity was typically 4% off below 20, and 21% above. Our DFT code gives the electrons' response and force constants. A repeat uses VASP. Our own scripts take slopes where runs give only forces or Berry phases, impose symmetry and sum rules, find the modes, and apply Gonze and Lee's formulas.", "caveats": ["In our tests r²SCAN's ε∞ was 7% above measurement in GaAs, but 29% in Cu₂O, whose band edge has d states."]}, "notes": ["Our DFT code calculated the response to a field by perturbation theory in r²SCAN, and the vibrations at Γ from displacements in r²SCAN+rVV10, for the relaxed crystal."], "caution": "Some of these results are doubtful; see the notes after them.", "structure": {"cell": {"a": 7.098, "b": 9.993, "c": 7.011}, "sites": [["Ba", "4c", 0.0467, 0.25, 0.4902], ["Zr", "4a", 0, 0, 0], ["S", "4c", 0.4951, 0.25, 0.5633], ["S", "8d", 0.2105, 0.533, 0.7105]], "relaxed_in": "r²SCAN+rVV10", "starting_structure": "a calculated one from the Materials Project"}, "values": {"electronic_permittivity": "8.26 (in r²SCAN)", "static_permittivity": 61.5, "refractive_index": "2.875 (in r²SCAN)", "birefringence": "0.023 (in r²SCAN)", "lowest_optical_vibration_at_Γ_in_cm⁻¹": 54, "highest_vibration_at_Γ_without_the_longitudinal_shift_in_cm⁻¹": 428, "highest_vibration_at_Γ_with_the_longitudinal_shift_in_cm⁻¹": 428}, "notes_on_the_results": {"notes": ["Electronic permittivity ε∞, with the ions held: 8.29 along a, 8.32 along b and 8.19 along c, with a mean of 8.26. Well below the gap and above the vibrations, the mean gives a refractive index of 2.875, and the birefringence is 0.023. In r²SCAN, whose gaps are usually too narrow, the least direct gap is only 1.33 eV, so the index and the figures that follow from it may be too large. In our tests r²SCAN's ε∞ was 7% above measurement in GaAs, but 29% in Cu₂O, whose band edge has d states.", "Born charges in e, as means over directions: Ba +2.69, Zr +7.54, S1 −3.42 (principal values −6.15, −2.19 and −1.92), S2 −3.41 (principal values −6.06, −2.11 and −2.04).", "Static permittivity, with the ions free and the cell held: 57.3 along a, 64.1 along b and 63.2 along c, with a mean of 61.5. Of the 53.3 that the ions add to the mean, 8.26 comes from the vibration at 115 cm⁻¹ (kinetic energy 74% S, 13% Ba and 13% Zr), 8.21 from that at 115 cm⁻¹ (71% S and 24% Ba) and 8.10 from that at 71 cm⁻¹ (67% Zr and 27% Ba). The lowest vibration that adds 0.1 or more is at 54 cm⁻¹ (84% Zr), and adds 5.80. The polar vibrations' mean frequency, weighted by what each adds and taken over inverse squares, is 88 cm⁻¹.", "Optical vibrations at Γ, without the longitudinal shift, run from 54 to 428 cm⁻¹, and number 57. The lowest one's kinetic energy is 52% Ba, 33% Zr and 15% S, and the highest one's 100% S. With the field that a long polar wave brings, the polar vibrations reach 400 cm⁻¹ at most, so the highest frequency is still the 428 of one that isn't polar."], "on_the_method": {"caveats": ["In r²SCAN, whose gaps are usually too narrow, the least direct gap is only 1.33 eV, so the index and the figures that follow from it may be too large."]}}, "run_times": {"this_calculation": ["Our DFT code, r²SCAN+rVV10 finite-difference Γ-point phonons with their ground state (20 atoms, 72 k-points): 3.2 min on 16 vCPUs (AMD EPYC).", "Our DFT code, r²SCAN DFPT permittivity and Born charges with their ground state (20 atoms, 72 k-points, further k-points of its own for the field's response): 1.7 min on 16 vCPUs (AMD EPYC).", "Together these used 78 vCPU-minutes."]}}